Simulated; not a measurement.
{"formula": "C27H33N3O5", "space_group": "P1", "property": "orbital make-up of the electronic states", "method": {"name": "r²SCAN+rVV10, with Löwdin's projections of the states", "program": "our DFT code", "known_error": "In our tests on 61 crystals, our DFT code and VASP agreed within 0.05 eV on a centre and 1 point on a share nine times in ten, but another choice of orbitals often changes a share by 10 to 60% of itself, and typically moves a centre by 0.1 eV, or by 0.3 for an early metal's d and 0.7 for a metal's p."}, "notes": ["Our DFT code projects the states on free atoms' orbitals, made orthogonal by Löwdin's method, and our own script averages over energy, so counts and shares are approximate.", "A shell's centre is the mean energy of the middle 80% of its filled states, over all its element's atoms, and its marks are the means around their 10% and 90% points. Its count includes its share of the bonds, so a formally empty shell has one too.", "Energies are from the valence-band top, and states are counted down to −12 eV. A shell may have gaps between its marks, so its centre is a mean and needn't be a level. Weight in a distant band can pull a mark far out, and the centre too.", "The shares of the highest filled and the lowest empty state are means over any states that are degenerate with them. Those within 0.3 eV can differ, since a flatter band nearby can outweigh that state.", "The rest of the states lies in shells that aren't named, such as most elements' outer s, or in no orbital, as between the atoms.", "The remaining notes are on the crystal's structure and ground state.", "In a crystal of molecules, the gap in r²SCAN+rVV10 was typically 35 to 45% narrower than by G₀W₀ in our tests."], "caution": "Some of these results are doubtful; see the notes after them.", "structure": {"cell": {"a": 6.879, "b": 8.108, "c": 10.691, "alpha": 93.68, "beta": 106.44, "gamma": 96.58}, "sites": [["C", "1a", 0, 0, 0], ["C", "1a", -0.0171, 0.5777, 0.4741], ["C", "1a", 0.0123, 0.5588, 0.0054], ["C", "1a", 0.0304, 0.4709, 0.5914], ["C", "1a", 0.0722, 0.3362, 0.3997], ["C", "1a", 0.096, 0.6285, 0.8101], ["C", "1a", 0.096, 0.3207, 0.5325], ["C", "1a", 0.1477, 0.8125, 0.8662], ["C", "1a", 0.1352, 0.2257, 0.3199], ["C", "1a", 0.2, 0.567, 0.7116], ["C", "1a", 0.1938, 0.1919, 0.5884], ["C", "1a", 0.2316, 0.0963, 0.3783], ["C", "1a", 0.2648, 0.0794, 0.5124], ["C", "1a", 0.381, 0.95, 0.5669], ["C", "1a", 0.4259, 0.7363, 0.2675], ["C", "1a", 0.4638, 0.8967, 0.3577], ["C", "1a", 0.4735, 0.8636, 0.4956], ["C", "1a", 0.4908, 0.2936, 0.0743], ["C", "1a", 0.6313, 0.4319, 0.5308], ["C", "1a", 0.6585, 0.0032, 0.3532], ["C", "1a", 0.7365, 0.6245, 0.8261], ["C", "1a", 0.7904, 0.7763, 0.0582], ["C", "1a", 0.7962, 0.9596, 0.0295], ["C", "1a", 0.8293, 0.2823, 0.7083], ["C", "1a", 0.8323, 0.4424, 0.6399], ["C", "1a", 0.8652, 0.6044, 0.7319], ["C", "1a", 0.8863, 0.6987, 0.9609], ["H", "1a", 0.1259, 0.0364, 0.0895], ["H", "1a", 0.1198, 0.2455, 0.2186], ["H", "1a", 0.204, 0.431, 0.9294], ["H", "1a", 0.2235, 0.1778, 0.692], ["H", "1a", 0.2823, 0.6725, 0.6811], ["H", "1a", 0.3097, 0.4844, 0.7546], ["H", "1a", 0.296, 0.652, 0.2758], ["H", "1a", 0.3426, 0.1449, 0.913], ["H", "1a", 0.3932, 0.9287, 0.6678], ["H", "1a", 0.3956, 0.766, 0.166], ["H", "1a", 0.4425, 0.199, 0.1319], ["H", "1a", 0.4664, 0.4149, 0.1134], ["H", "1a", 0.568, 0.7709, 0.5363], ["H", "1a", 0.5024, 0.4139, 0.5714], ["H", "1a", 0.5624, 0.674, 0.2924], ["H", "1a", 0.654, 0.2967, 0.0847], ["H", "1a", 0.6247, 0.7098, 0.7934], ["H", "1a", 0.6213, 0.5443, 0.4803], ["H", "1a", 0.6117, 0.3263, 0.458], ["H", "1a", 0.646, 0.028, 0.2524], ["H", "1a", 0.6362, 0.7139, 0.0461], ["H", "1a", 0.6538, 0.5063, 0.8388], ["H", "1a", 0.6839, 0.1216, 0.4132], ["H", "1a", 0.6688, 0.9735, 0.9442], ["H", "1a", 0.7126, 0.2752, 0.7599], ["H", "1a", 0.7903, 0.9382, 0.39], ["H", "1a", 0.788, 0.0417, 0.1118], ["H", "1a", 0.7906, 0.1736, 0.6359], ["H", "1a", 0.849, 0.7052, 0.6679], ["H", "1a", 0.8838, 0.7672, 0.1584], ["H", "1a", 0.9759, 0.2715, 0.7783], ["H", "1a", 0.9739, 0.5229, 0.2755], ["H", "1a", 0.9998, 0.0958, 0.933], ["O", "1a", 0.0024, 0.4777, 0.0976], ["O", "1a", 0.2752, 0.9194, 0.8454], ["O", "1a", 0.2895, -0.0152, 0.3003], ["O", "1a", 0.3718, 0.2651, 0.9396], ["O", "1a", 0.9379, 0.7188, 0.4751], ["N", "1a", -0.0061, 0.4835, 0.3662], ["N", "1a", 0.0242, 0.8404, 0.9393], ["N", "1a", 0.1258, 0.5318, 0.9244]], "relaxed_in": "r²SCAN+rVV10", "starting_structure": "a measured one from the Crystallography Open Database"}, "values": {"filled_shells": {"C 2p": {"electrons_per_atom": 2.7, "centre_eV": -5.63, "lower_mark_eV": -9.5, "upper_mark_eV": -2.5}, "H 1s": {"electrons_per_atom": 0.6, "centre_eV": -5.82, "lower_mark_eV": -9.8, "upper_mark_eV": -3.4}, "O 2p": {"electrons_per_atom": 4.6, "centre_eV": -4.42, "lower_mark_eV": -8.2, "upper_mark_eV": -1.5}, "N 2p": {"electrons_per_atom": 3.5, "centre_eV": -6.16, "lower_mark_eV": -11.0, "upper_mark_eV": -1.5}}, "shares_within_0.3_eV_of_the_valence_band_top_percent": {"C 2p": 77, "O 2p": 12, "N 2p": 7, "H 1s": 1, "the rest": 2}, "shares_within_0.3_eV_of_the_conduction_band_bottom_percent": {"C 2p": 83, "O 2p": 9, "H 1s": 1, "the rest": 6}, "shares_of_the_highest_filled_state_percent": {"C 2p": 77, "O 2p": 12, "N 2p": 8, "H 1s": 1, "the rest": 2}, "shares_of_the_lowest_empty_state_percent": {"C 2p": 83, "O 2p": 9, "H 1s": 1, "the rest": 6}}, "ground_state": {"method": "r²SCAN+rVV10", "program": "our DFT code", "energy_above_hull_meV_per_atom": 150, "magnetic_order": "none"}, "notes_on_the_results": {"notes": ["What a shell has below the lowest energy that is counted, as in the 2s bands of N, O and F, is left out, so its count can be short. That limit may run through a band here, so the marks and centres of N 2p may depend on it."]}, "run_times": {"this_property": ["Our DFT code, r²SCAN+rVV10 single point with density of states (68 atoms, 36 k-points, 378-point k-mesh for the density of states): 3.9 min on 16 vCPUs (AMD EPYC)."]}}